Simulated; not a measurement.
{"formula": "Ba4In2Am2O11", "space_group": "Amm2", "property": "electric field gradients and quadrupole couplings", "method": {"name": "r²SCAN", "program": "dft", "known_error": "In our tests on 74 crystals, none a known magnet or with a U, 83 quadrupole couplings lay typically 10% from the measured ones, but small ones can be far off, and in four salts with nearly degenerate d orbitals Fe's Mössbauer splittings were mostly 1.6 to 3 times too large."}, "notes": ["The gradients are for atoms at rest. Vzz is the tensor's principal value of largest size. A coupling is the size of eQVzz/h, for the isotope's tabulated quadrupole moment Q (Stone, IAEA, INDC(NDS)-0833, 2021). A site's number counts its element's sites in the structure's order.", "Spin–orbit coupling is left out, which can move the gradients at and beside In and Am. In our tests it moved some heavy elements' by next to nothing, and Bi's in Bi₂Se₃ by over half.", "The gradients are those of the magnetic state, whose order, uneven filling of the orbitals or slight distortion can give a site a gradient or an asymmetry that the structure's symmetry forbids. Where it makes a site's atoms differ, the largest is given. An NQR line leaves out the hyperfine field of that order, which would split it.", "The remaining notes are on the crystal's structure and ground state.", "Nearly all the compounds of Am from which the hull is built are copies of like elements' compounds, so a missing competing phase is likelier than usual.", "A partly filled 5f shell has several states in r²SCAN, and a calculation can end in one that is up to 0.1 eV per atom above the lowest, with another gap and another ranking of the magnetic orders. In our tests against measurement, r²SCAN bound trivalent americium too weakly, by about 0.8 eV for each Am atom, and tetravalent by 0.4. So it can make americium divalent where it really isn't.", "r²SCAN puts the filled 5f levels of americium too high and the empty ones too low, so the real gap may be much wider than r²SCAN's, as it was by 1.5 to 2 eV in our tests of three dioxides.", "With spin–orbit coupling a gap in r²SCAN is usually too narrow, so it needn't be nearer the real one than the gap without.", "r²SCAN can choose the wrong magnetic order, or give one to a crystal that really has none."], "caution": "The crystal's structure or ground state is in some doubt; see the notes after the results.", "structure": {"cell": {"a": 8.626, "b": 8.676, "c": 8.519}, "sites": [["Ba", "4d", 0, 0.2467, 0], ["Ba", "4e", 0.5, 0.2463, 0.497], ["In", "4c", 0.2328, 0, 0.2525], ["Am", "4c", 0.2542, 0, 0.747], ["O", "2a", 0, 0, 0.3079], ["O", "2a", 0, 0, 0.7072], ["O", "2b", 0.5, 0, 0.7993], ["O", "4c", 0.2107, 0, 0.9977], ["O", "4c", 0.306, 0, 0.4964], ["O", "8f", 0.2741, 0.2381, 0.2425]], "relaxed_in": "r²SCAN", "starting_structure": "a guess, made by putting other elements into another crystal's structure, with its cell estimated from like compounds, by learned potentials and a fit to DFT's volumes"}, "values": {"sites": {"Ba1": {"Vzz_1e21_V_per_m2": -12.0, "asymmetry": 0.34, "isotope": "137Ba", "quadrupole_coupling_size_MHz": 68.3, "highest_NQR_line_MHz": 34.8}, "Ba2": {"Vzz_1e21_V_per_m2": 11.0, "asymmetry": 0.08, "isotope": "137Ba", "quadrupole_coupling_size_MHz": 62.7, "highest_NQR_line_MHz": 31.4}, "In": {"Vzz_1e21_V_per_m2": -9.2, "asymmetry": 0.67, "Vzz_axis": "along b (towards a neighbouring O)", "isotope": "115In", "quadrupole_coupling_size_MHz": 172, "highest_NQR_line_MHz": 27.6}, "Am": {"Vzz_1e21_V_per_m2": null}, "O1": {"Vzz_1e21_V_per_m2": 6.32, "asymmetry": 0.04, "isotope": "17O", "quadrupole_coupling_size_MHz": 3.91, "highest_NQR_line_MHz": 1.17}, "O2": {"Vzz_1e21_V_per_m2": 2.32, "asymmetry": 0.59, "isotope": "17O", "quadrupole_coupling_size_MHz": 1.44, "highest_NQR_line_MHz": 0.407}, "O3": {"Vzz_1e21_V_per_m2": 3.34, "asymmetry": 0.38, "isotope": "17O", "quadrupole_coupling_size_MHz": 2.07, "highest_NQR_line_MHz": 0.604}, "O4": {"Vzz_1e21_V_per_m2": 5.01, "asymmetry": 0.4, "isotope": "17O", "quadrupole_coupling_size_MHz": 3.1, "highest_NQR_line_MHz": 0.903}, "O5": {"Vzz_1e21_V_per_m2": 5.5, "asymmetry": 0.41, "isotope": "17O", "quadrupole_coupling_size_MHz": 3.4, "highest_NQR_line_MHz": 0.99}, "O6": {"Vzz_1e21_V_per_m2": 4.62, "asymmetry": 0.51, "isotope": "17O", "quadrupole_coupling_size_MHz": 2.86, "highest_NQR_line_MHz": 0.82}}}, "ground_state": {"method": "r²SCAN", "program": "dft", "energy_above_hull_meV_per_atom": 28, "magnetic_order": "antiferromagnetic"}, "notes_on_the_results": {"notes": ["In 10²¹ V/m², Vzz comes out as −5.7 (asymmetry 0.28) at Am. That isn't given as a value, since the f shell may be partly filled, and this calculation can't be relied on for which of its orbitals are filled.", "By Löwdin's projections, In's p orbital along the axis of Vzz holds 0.44 electrons, and the two across it 0.42 each on average. These counts move charge from anions to cations, so they compare only between sites with like neighbours, and to about 0.03 electron. In our tests an imbalance of under 0.2 electron followed the gradient poorly.", "The remaining notes are on the crystal's structure and ground state.", "The crystal's relaxation began in space group Pm with 19 atoms in the primitive cell, and ended within 0.03 Å of the higher symmetry of space group Amm2.", "The ground state's moments on americium are the spins alone, without the orbital moments that spin–orbit coupling brings. The real moments on americium, and their order, may be quite different, or they may vanish."]}, "run_times": {"this_property": ["r²SCAN single point with electric field gradients (19 atoms, 108 k-points, spin-polarised): 1.7 min on 16 vCPUs (Intel Xeon).", "r²SCAN single point (19 atoms, 108 k-points, spin-polarised): 1.9 min on 16 vCPUs (Intel Xeon).", "Together these used 58 vCPU-minutes."]}}